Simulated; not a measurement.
{"formula": "DyGa", "space_group": "Cmcm", "property": "relaxed structure and formation energy", "method": {"name": "r²SCAN", "program": "our DFT code", "known_error": "On compounds of trivalent lanthanides with 4f in the core in our tests, it missed measured volumes by 1.5% and five formation enthalpies by 0.1 eV per atom on average. Its competing phases and elements may have used one too. Put on one zero, their energies agreed within 0.13 meV per atom in nine of ten, but about one magnetic run in fifty ended in another state."}, "notes": ["A learned potential took the relaxation's first steps, and DFT finished it. No distortion of lower symmetry was looked for, except any that an order of spins or orbitals brings, so the crystal may be unstable against one.", "The hull is built from a list of measured and predicted phases of these elements, in the same method. Most of those were relaxed by a learned potential and then loosely by DFT, which in a few left the potential's cell as it was.", "The states at the Fermi level are averaged over about 0.1 eV.", "Dy is calculated as trivalent, with its 4f electrons held in the core, so their moment and levels are left out. Its PAW file is pslibrary's, regenerated with an added f projector that was set by agreement with VASP."], "caution": "Some of these results are doubtful; see the notes after them.", "structure": {"cell": {"a": 4.311, "b": 10.823, "c": 4.051}, "sites": [["Dy", "4c", 0, 0.1391, 0.25], ["Ga", "4c", 0, 0.4254, 0.25]], "relaxed_in": "r²SCAN", "before_relaxation": {"source": "a measured one from the Crystallography Open Database", "space_group": "Cmcm", "cell": {"a": 4.3, "b": 10.989, "c": 4.067}, "sites": [["Dy", "4c", 0, 0.14, 0.25], ["Ga", "4c", 0, 0.426, 0.25]]}}, "values": {"formation_energy_eV_per_atom": -0.742, "energy_above_hull_meV_per_atom": 0, "band_gap_eV": 0.0, "states_at_fermi_level_per_eV_per_atom": 0.55, "unenhanced_sommerfeld_coefficient_mJ_per_K2_per_mol_of_atoms": 1.3, "density_g_per_cm3": 8.16, "volume_Å3_per_atom": 23.63, "magnetic_order_without_4f_moments": "ferromagnetic", "kind_of_order_is_decided_in_this_method": true, "net_moment_without_4f_moments_μB_per_formula_unit": 0.24, "dimensions_of_bonding": 3, "is_polar": false, "nearest_neighbours_Å": {"Ga–Ga": 2.59, "Dy–Ga": 3.04}, "neighbours": {"Dy": "7 Ga (4 at 3.04, 1 at 3.10 and 2 at 3.16 Å) and 6 Dy (2 at 3.63 and 4 at 3.81 Å)", "Ga": "2 Ga at 2.59 Å (103° apart) and 7 Dy (4 at 3.04, 1 at 3.10 and 2 at 3.16 Å)"}, "lowest_mixture_of_other_formulas": [{"formula": "Dy3Ga4", "space_group": "Immm", "share_of_atoms": 0.583, "formation_energy_eV_per_atom": -0.749, "structure_is_from": "Alexandria"}, {"formula": "Dy3Ga2", "space_group": "I4/mcm", "share_of_atoms": 0.417, "formation_energy_eV_per_atom": -0.637, "structure_is_from": "the Materials Project"}], "energy_above_that_mixture_meV_per_atom": -40}, "measured": ["Measured at an unlisted temperature: a = 4.300 Å, b = 10.989 Å and c = 4.067 Å (Acta Crystallographica 14, 946, 1961; COD 2310272). The relaxed volume is 1.6% smaller. In the measured cell, the relaxed fractional coordinates put every atom within 0.01 Å of its measured place.", "The measured magnetic order is ferromagnetic, at 3 K, by neutron diffraction (Susilo et al., Journal of Magnetism and Magnetic Materials, 2014). The calculation holds the 4f electrons of Dy in the core, and so leaves out their moments.", "The measured ordered moment of its Dy atoms is 9.8 ± 0.2 μB, at 3 K, by neutron diffraction (Susilo et al., Journal of Magnetism and Magnetic Materials, 2014). The calculation holds the 4f electrons of Dy in the core, and so leaves out their moments.", "The measured Curie temperature is 115 K (quoted by Susilo et al., Journal of Magnetism and Magnetic Materials, 2014). The calculation holds the 4f electrons of Dy in the core, and so leaves out their moments.", "The measured direction of the moments is 22° from the 4.07 Å axis towards the 4.30 Å axis, at 3 K, by neutron diffraction (Susilo et al., Journal of Magnetism and Magnetic Materials, 2014). The calculation holds the 4f electrons of Dy in the core, and so leaves out their moments.", "A real order can be non-collinear, or repeat over a longer distance than any of the few arrangements that are calculated.", "An ordered moment that is measured by neutrons includes the orbital part, and in an antiferromagnet is lowered by zero-point fluctuations of the spins, while a calculated one is the spin within a sphere.", "Measured: volume 24.02 Å³/atom (diffraction)."], "notes_on_the_results": {"notes": ["Its only moments lie outside the 4f shells of Dy. The real crystal's order would be set by the 4f moments, which are left out.", "The formation energy is relative to hcp Dy (with weak ferromagnetic 5d moments in r²SCAN; another order or stacking of that metal may lie slightly lower) and α-Ga.", "Learned potentials relaxed some other structures of this formula and put them higher, and DFT didn't calculate them. The nearest are in space groups Pbcm and Pm-3m, and are estimated to lie about 105 and 105 meV per atom higher.", "The relaxed crystal is itself among the listed phases, one from the Materials Project, and the Materials Project or the COD lists a sample in its space group.", "Formation energies here have false steps from one lanthanide to the next. The energy above the hull mostly cancels these steps. These calculations overstate the lanthanides' contraction. In our r²SCAN tests against measured cells, insulators' volumes were typically 2% too large with Pr or Nd and 1 to 2% too small with Dy to Tm, against 0.5% too large with Y, La or Lu.", "DFT often gives a metal weak moments, outside its 4f shells, that the real one lacks, so this one's may not be real."]}, "run_times": {"relaxation_and_ground_state": ["Our DFT code, r²SCAN single point, 9 runs: from 5 s (4 atoms, 320 k-points, light settings) to 26 s (8 atoms, 160 k-points, spin-polarised, light settings) on 4 vCPUs (AMD EPYC), summing to 2.1 min.", "Our DFT code, r²SCAN single point, 2 runs (8 atoms, spin-polarised, light settings): 9 s (256 k-points) and 14 s (192 k-points) on 16 vCPUs (AMD EPYC).", "Our DFT code, r²SCAN relaxation, 3 runs (4 atoms): from 9 s (400 k-points, spin-polarised, 5 steps) to 26 s (2,160 k-points, spin-polarised, 5 steps) on 16 vCPUs (AMD EPYC), summing to 52 s.", "Our DFT code, r²SCAN relaxation (4 atoms, 400 k-points, 5 steps): 13 s on 4 vCPUs (AMD EPYC).", "Our DFT code, r²SCAN single point with band energies (4 atoms, 2,160 k-points, bands at 347 k-points, spin-polarised): 19 s on 16 vCPUs (AMD EPYC).", "Together these used 34 vCPU-minutes."]}}